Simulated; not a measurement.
{"formula": "SrReCl6", "space_group": "R-3", "property": "Bader charges", "method": {"name": "r²SCAN+rVV10, with Bader's analysis of the density", "program": "our DFT code", "known_error": "In our tests on over 100 crystals, our DFT code's and VASP's mean charges of an element differed by 0.01 e in the median, and by about 0.3 e at most, in perchlorates, where our DFT code's match a calculation with all the electrons."}, "notes": ["A Bader charge is not an oxidation state: in a salt it's usually smaller, and in an alloy it also counts how the atoms share the space.", "Our own script averages the atoms' charges, and gives any maximum of the density on a bond between two like atoms of a non-metal or metalloid to those atoms.", "The values leave out spin–orbit coupling.", "The remaining notes are on the crystal's structure and ground state.", "Without a U, the gap in r²SCAN+rVV10 of a compound with moments on an open d shell can be several times too narrow.", "With spin–orbit coupling a gap in r²SCAN+rVV10 is usually too narrow, so it needn't be nearer the real one than the gap without.", "The magnetic orders were compared without spin–orbit coupling, which is strong on Re, and can change which is lowest.", "r²SCAN+rVV10 can choose the wrong magnetic order, or give one to a crystal that really has none."], "structure": {"cell": {"a": 6.38, "c": 17.845}, "sites": [["Sr", "3a", 0, 0, 0], ["Re", "3b", 0, 0, 0.5], ["Cl", "18f", 0.0117, 0.3859, 0.0909]], "relaxed_in": "r²SCAN+rVV10", "starting_structure": "a calculated one from the Alexandria database"}, "values": {"mean_charges_e": {"Sr": 1.66, "Re": 1.85, "Cl": -0.59}, "mean_basin_volumes_Å3": {"Sr": 19.5, "Re": 13.3, "Cl": 29.5}}, "ground_state": {"method": "r²SCAN+rVV10", "program": "our DFT code", "energy_above_hull_meV_per_atom": 22, "magnetic_order": "antiferromagnetic"}, "run_times": {"this_property": ["Our DFT code, r²SCAN+rVV10 single point with Bader charges (16 atoms, 108 k-points, spin-polarised): 47 s on 16 vCPUs (Intel Xeon)."]}}